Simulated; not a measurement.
{"formula": "Ti2IrGa", "space_group": "Cmmm", "property": "magnetic moments under pressure", "method": {"name": "r²SCAN, from cells of slightly less and more volume with the shape and atoms relaxed, at 0 K", "program": "dft", "known_error": "In our tests of r²SCAN on three strongly magnetic metals, the net moment's fall with pressure was within 12% of the measured one in two of them, but three times too small in YFe₂, and in 29 crystals whose d ln m/d ln V was 1 or more, another meta-GGA found no magnetic order in half, and typically differed by a factor of two in the rest."}, "notes": ["The values leave out spin–orbit coupling."], "caution": "The crystal's structure or ground state is in some doubt; see the notes after the results.", "values": {"log_moment_slope_with_log_volume": 3.14, "hydrostatic_bulk_modulus_GPa": 179}, "structure": {"cell": {"a": 5.55, "b": 7.543, "c": 2.888}, "sites": [["Ti", "4e", 0.25, 0.25, 0], ["Ir", "2c", 0.5, 0, 0.5], ["Ga", "2d", 0, 0, 0.5]], "relaxed_in": "r²SCAN", "starting_structure": "a calculated one from the Open Quantum Materials Database"}, "ground_state": {"method": "r²SCAN", "program": "dft", "energy_above_hull_meV_per_atom": 35, "magnetic_order": "antiferromagnetic"}, "notes_on_the_results": {"notes": ["With 2% less and more volume (steps of 0.02 in ln V), and the shape and atoms relaxed, in the same magnetic order, the pressure changes by +3.74 and −3.43 GPa, which is a bulk modulus of 179 GPa. Each 1% of volume changes a by 0.38%, b by 0.30% and c by 0.32%.", "The integral of the spin density's size, which is 0.23 μB per atom, changes by −6.57% when squeezed and by +6.00% when stretched, so d ln m/d ln V is 3.14.", "The remaining notes are on the crystal's structure and ground state.", "DFT often gives a metal weak moments that the real one lacks, so this one's may not be real."]}, "run_times": {"this_property": ["r²SCAN relaxation in a fixed cell, 8 runs (8 atoms, 720 k-points, spin-polarised, 1 step): 13 to 45 s each on 16 vCPUs, summing to 3.8 min."]}}